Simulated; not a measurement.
{"formula": "YN", "space_group": "P6_3/mmc", "property": "Bader charges", "method": {"name": "r²SCAN, with Bader's analysis of the density", "program": "our DFT code", "known_error": "In our tests on over 100 crystals, our DFT code's and VASP's mean charges of an element differed by 0.01 e in the median, and by about 0.3 e at most, in perchlorates, where our DFT code's match a calculation with all the electrons."}, "notes": ["A Bader charge is not an oxidation state: in a salt it's usually smaller, and in an alloy it also counts how the atoms share the space.", "Our own script averages the atoms' charges, and gives any maximum of the density on a bond between two like atoms of a non-metal or metalloid to those atoms.", "The remaining notes are on the crystal's structure and ground state.", "The gap in r²SCAN is typically 20 to 30% too narrow, by our tests."], "values": {"mean_charges_e": {"Y": 1.97, "N": -1.97}, "mean_basin_volumes_Å3": {"Y": 14.4, "N": 19.9}}, "structure": {"cell": {"a": 4.019, "c": 4.904}, "sites": [["Y", "2c", "1/3", "2/3", 0.25], ["N", "2d", "1/3", "2/3", 0.75]], "relaxed_in": "r²SCAN", "starting_structure": "a calculated one from the Materials Project"}, "ground_state": {"method": "r²SCAN", "program": "our DFT code", "energy_above_hull_meV_per_atom": 105, "magnetic_order": "none"}, "notes_on_the_results": {"notes": ["The remaining notes are on the crystal's structure and ground state.", "The crystal lies 105 meV per atom above another structure of this formula, a measured one (COD 1538753) in space group Fm-3m."]}, "run_times": {"this_property": ["Our DFT code, r²SCAN single point with Bader charges (4 atoms, 648 k-points): 4 s on 4 vCPUs (AMD EPYC)."]}}